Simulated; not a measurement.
{"formula": "FePtBr6", "space_group": "C2/c", "property": "magnetic ground state among collinear orders", "method": {"name": "r²SCAN+U+rVV10 (U = 2.5 eV on Fe)", "program": "dft", "known_error": "On oxides and halides with a U in our tests, it told rightly whether a magnet has a net moment or is an antiferromagnet in 158 of 184, missed measured ordered moments by 0.3 μB on average, and gave an order to 10 of 11 that really have none. Its competing phases and elements may have used any of our builds. Put on one zero, their energies agreed within 0.13 meV per atom in nine of ten, but about one magnetic run in fifty ended in another state."}, "notes": ["The moments are spins alone, and a site's is that within a sphere whose radius is about 0.4 of its atom's shortest bond.", "A label such as Br3 counts that element's sites, in the structure's order.", "The values with spin–orbit coupling rest on a further run, with no atom moved and the spins started along c. All the others leave it out.", "The crystal's structure is within 0.1 Å of space group P-31c.", "In our tests on five chlorides and bromides, the gap in r²SCAN with a U was up to 1.5 eV too narrow.", "With a U, an order of the d orbitals can distort a crystal far more than it really does."], "caution": "Some of these results are doubtful; see the notes after them.", "structure": {"cell": {"a": 6.473, "b": 11.204, "c": 11.99, "beta": 90.09}, "sites": [["Fe", "4e", 0, 0.0015, 0.25], ["Pt", "4e", 0, 0.6665, 0.25], ["Br", "8f", 0.15, 0.1746, 0.8704], ["Br", "8f", 0.1628, 0.4868, 0.8711], ["Br", "8f", 0.1875, 0.162, 0.3704]], "relaxed_in": "r²SCAN+U+rVV10 (U = 2.5 eV on Fe)", "starting_structure": "a guess, made by putting other elements into another crystal's structure, and relaxing or resizing it with learned potentials"}, "values": {"magnetic_order": "antiferromagnetic", "kind_of_order_is_decided_in_this_method": true, "net_moment_μB_per_formula_unit": 0.0, "site_moments_μB": {"Fe": [3.63, -3.63], "Br3": [0.03, -0.03]}, "with_spin_orbit": {"sizes_of_spin_moments_μB": {"Fe": 3.63}}, "without_it_on_the_same_k_points": {"sizes_of_spin_moments_μB": {"Fe": 3.63}}, "list_of_orders": [{"order": "the ground state's order (spins opposed in all of the Fe–Fe pairs at 6.00 Å and none at 6.47 Å)", "energy_meV_per_magnetic_atom": -1.5}, {"order": "spins opposed in none of the Fe–Fe pairs at 6.00 Å and 2/3 at 6.47 Å", "energy_meV_per_magnetic_atom": -1.2}, {"order": "spins opposed in half of the Fe–Fe pairs at 6.00 Å and 2/3 at 6.47 Å", "energy_meV_per_magnetic_atom": -1.0}, {"order": "spins opposed in all of the Fe–Fe pairs at 6.00 Å and 2/3 at 6.47 Å", "energy_meV_per_magnetic_atom": -0.9}, {"order": "parallel spins", "energy_meV_per_magnetic_atom": 0}]}, "ground_state": {"method": "r²SCAN+U+rVV10", "program": "dft", "energy_above_hull_meV_per_atom": 0}, "notes_on_the_results": {"notes": ["By their coarse meshes of k-points, the list's energies can be several meV off.", "The crystal's relaxation began in space group P-31c with 16 atoms in the primitive cell, and didn't keep that symmetry.", "Spins are opposed in all of the Fe–Fe pairs at 6.00 Å and in none at 6.47 Å. The spins form alternating (001) layers, 6.0 Å apart.", "This is the lowest state found from ten collinear starts. The list's distances and energies, per Fe, are from rougher runs with fewer k-points, on the structure relaxed from parallel spins. With the full k-points, and relaxed only where that promised a gain, this state lies 1.5 meV per Fe below parallel spins. Relaxing this order promised next to no gain, so its structure is the one to which the parallel start relaxed. The list leaves out further states, from −0.8 up.", "The electrons with a U may settle in several states, and this is the lowest that a search found in this cell. The orbitals with a U have less symmetry than the starting structure, and the atoms were free to follow. A run that starts from free atoms' orbitals, with high parallel spins, ends instead in another insulating state. That lies 2 meV per atom above the lowest state that a search of the orbitals finds, with both on a starting guess that a learned potential had relaxed and DFT hadn't."]}}